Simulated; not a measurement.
{"property": "segregation of a dopant, solute or vacancy to a planar fault", "host": "Ru", "host_structure": "fcc", "fault": "intrinsic stacking fault on (1 1 1)", "guest": "Re on a site of Ru", "series": ["Guests on sites of Ru at the intrinsic stacking fault on (1 1 1) in fcc Ru"], "definition": "A segregation energy is that of the cell with the guest at a site, less that with it at the reference, 12.0 Å from the fault's middle. A negative one means that the fault binds the guest.", "method": "r²SCAN in VASP 6.6.1, with plane waves and PAW, in a fixed periodic cell of 132 sites, in which the faults lie 24 Å apart and the guest 9.3 Å from its images. The learned potential PET-MAD, which knows no charge, relaxed 15 starts, with the guest or its neighbours pushed off each site. r²SCAN relaxed every atom, from each ideal site, with no shake to break a start's symmetry. It took the PAW files Ru and Re_pv, and our own optimiser moved the atoms. Any Bader charges are critic2's, on VASP's grid, and any moments are within the PAW spheres. The plane waves had a cutoff of 350 eV, with Gaussian smearing of 0.2 eV, and energies are taken to zero width. It was relaxed on 4×4×1 k-points, and its energy is on 7×7×2. Each final structure was run with and without spin, on the coarser mesh, and the lower state kept. PBEsol and RPBE repeated the main sites as single points on r²SCAN's structures, at 350 and 350 eV. The structures were scaled by 0.993 for PBEsol and 1.009 for RPBE, which brings the pure host to that functional's own volume. There is no spin–orbit coupling, and no vibration or temperature. Neighbours are listed out to 3.27 Å, or to 1.22 times the nearest one's distance if that is more. The clean fault's and the perfect crystal's values are from smaller cells, with their own meshes and cutoffs.", "known_errors": "No segregation energy has been checked directly. The changes that they imply in an intrinsic fault's energy missed their check against four measured alloys of Cu and Ag, with 5 to 10% of solute: all fell, as measured, but the median error was 75% (8 mJ/m²), and the three of Cu fell too far. Wider or longer cells, or denser k-meshes, moved the energies of ten substitutional solutes in nonmagnetic elemental metals by 0.005 eV (5%) on average, and at most by 0.02. Larger cells weren't tried in compounds. A search with three times the starts and no symmetry changed one of 13 cases drawn at random, none of them an interstitial, by over 0.01 eV. That was Ni in TiN, by 0.06, which can leave its site in several directions. A metal's expansion is an estimate, corrected by the finer mesh's stress and a guessed stiffness, and can differ by 0.05 Å from its relaxed structure's. Any checks and tests that are quoted were made in another program, our DFT code, on like cells. On six nonmagnetic solutes in metals, the two programs' segregation energies differed on average by 0.005 eV (6%) in r²SCAN, and 0.006 (9%) in PBEsol and RPBE.", "segregation_energy_on_the_site_nearest_the_fault's_middle_eV": {"r2SCAN": -0.048, "PBEsol": -0.037, "RPBE": -0.046}, "agreement": "The methods agree on the sign. They span 0.011, or 25% of their mean size.", "sites": [{"height_ang": -1.05, "segregation_energy_eV": {"r2SCAN": -0.048, "PBEsol": -0.037, "RPBE": -0.046}, "r2SCAN": {"without_the_guest": {"stacking": "hexagonal", "neighbours_ang": "3 Ru at 2.614, 3 Ru at 2.658, 6 Ru at 2.677"}, "neighbours_ang": "3 Ru at 2.617, 3 Ru at 2.664, 6 Ru at 2.681", "move_off_the_site_ang": 0.0, "bader_charge_e": 0.4, "segregation_on_the_coarser_mesh_eV": -0.063}}, {"height_ang": -3.22, "segregation_energy_eV": {"r2SCAN": 0.007, "PBEsol": 0.003, "RPBE": 0.006}, "r2SCAN": {"without_the_guest": {"stacking": "cubic", "neighbours_ang": "3 Ru at 2.658, 6 Ru at 2.677, 3 Ru at 2.696"}, "neighbours_ang": "3 Ru at 2.666, 6 Ru at 2.679, 3 Ru at 2.692", "move_off_the_site_ang": 0.01, "bader_charge_e": 0.4, "segregation_on_the_coarser_mesh_eV": -0.009}}, {"height_ang": -5.43, "segregation_energy_eV": {"r2SCAN": 0.008}, "r2SCAN": {"without_the_guest": {"stacking": "cubic", "neighbours_ang": "3 Ru at 2.666, 6 Ru at 2.677, 3 Ru at 2.696"}, "neighbours_ang": "3 Ru at 2.668, 6 Ru at 2.677, 3 Ru at 2.699", "move_off_the_site_ang": 0.0, "bader_charge_e": 0.4, "segregation_on_the_coarser_mesh_eV": 0.002}}, {"height_ang": -9.79, "segregation_energy_eV": {"r2SCAN": 0.009}, "r2SCAN": {"without_the_guest": {"stacking": "cubic", "neighbours_ang": "9 Ru at 2.676, 3 Ru at 2.682"}, "neighbours_ang": "9 Ru at 2.678, 3 Ru at 2.683", "move_off_the_site_ang": 0.0, "bader_charge_e": 0.4, "segregation_on_the_coarser_mesh_eV": 0.0}}, {"height_ang": -11.97, "role": "the reference", "stands_at_eV": 0.0, "r2SCAN": {"without_the_guest": {"stacking": "cubic", "neighbours_ang": "12 Ru at 2.676"}, "neighbours_ang": "12 Ru at 2.679", "move_off_the_site_ang": 0.0, "bader_charge_e": 0.4}}], "change_in_the_fault's_energy_for_each_percent_of_those_sites_mJ_per_m2": {"about": "It's an estimate for dilute guests spread at random, with no segregation. One part sums the energies on the 6 atomic planes of Ru nearest the fault, and is uncertain by about 1.4, from the reference alone. The other is from the fault's own stress, as each per cent changes the lattice by +0.033%, taken as alike along all axes.", "r2SCAN": -4.0, "its_parts": {"from_the_sites": -1.7, "from_the_lattice": -2.4}}, "relaxation_volume_at_the_reference_from_the_cell's_pressure_r2SCAN_ang3": 1.4, "clean_fault_r2SCAN": {"energy_mJ_per_m2": -605, "expansion_along_the_normal_ang": -0.1, "volume_for_each_site_ang3": 13.51}, "perfect_crystal_r2SCAN": {"space_group": "Fm-3m (225)", "unstrained_cell_to_which_the_indices_refer": {"a_ang": 3.786, "b_ang": 3.786, "c_ang": 3.786, "alpha": 90.0, "beta": 90.0, "gamma": 90.0}, "bulk_modulus_at_fixed_shape_and_sites_GPa": 333}, "structures_r2SCAN": {"about": "The atoms are those nearest the guest, in Å from it, with z along the fault's normal.", "cell_ang": [[8.031, -4.637, 0.0], [0.0, 9.273, 0.0], [0.0, 0.0, 23.945]], "at_a_height_of_-1.05_ang": ["Re 0.000 0.000 0.000", "Ru 1.345 0.776 2.107", "Ru 0.000 -1.553 2.107", "Ru -1.345 0.776 2.107", "Ru 1.342 0.775 -2.166", "Ru 0.000 -1.550 -2.166", "Ru -1.342 0.775 -2.166", "Ru 1.336 2.324 -0.002", "Ru 2.681 -0.005 -0.002", "Ru -1.345 -2.319 -0.002", "Ru 1.345 -2.319 -0.002", "Ru -2.681 -0.005 -0.002", "Ru -1.336 2.324 -0.002", "Ru -2.677 -1.546 2.111", "Ru 2.677 -1.546 2.111", "Ru 0.000 3.092 2.111", "Ru -2.676 -1.545 -2.169", "Ru 2.676 -1.545 -2.169", "Ru 0.000 3.090 -2.169", "Ru 0.000 0.000 4.257", "Ru 2.677 3.090 2.108", "Ru 4.015 0.773 2.108", "Ru -1.338 -3.863 2.108", "Ru 1.338 -3.863 2.108", "Ru -4.015 0.773 2.108", "Ru -2.677 3.090 2.108", "Ru 1.338 -3.865 -2.162", "Ru -2.678 3.091 -2.162", "Ru -4.015 -2.318 0.000", "Ru 0.000 4.636 0.000"], "at_the_reference": ["Re 0.000 0.000 0.000", "Ru 1.339 2.319 0.000", "Ru 2.677 0.000 0.000", "Ru -1.339 -2.319 0.000", "Ru 1.339 -2.319 0.000", "Ru -2.677 0.000 0.000", "Ru -1.339 2.319 0.000", "Ru 1.339 0.773 -2.188", "Ru -1.339 -0.773 2.188", "Ru 1.339 -0.773 2.188", "Ru 0.000 -1.546 -2.188", "Ru 0.000 1.546 2.188", "Ru -1.339 0.773 -2.188", "Ru 2.677 1.546 2.187", "Ru -2.677 -1.546 -2.187", "Ru 0.000 -3.091 2.187", "Ru 2.677 -1.546 -2.187", "Ru -2.677 1.546 2.187", "Ru 0.000 3.091 -2.187", "Ru 4.015 2.318 0.000", "Ru 0.000 4.637 0.000", "Ru 4.015 -2.318 0.000", "Ru 2.679 -3.092 2.186", "Ru 1.338 -3.866 -2.186", "Ru -1.338 3.866 2.186", "Ru -2.679 3.092 -2.186", "Ru 1.338 0.772 4.379", "Ru -1.338 -0.772 -4.379", "Ru 0.000 -1.545 4.379", "Ru 1.338 -0.772 -4.379"]}, "run_times": ["r²SCAN relaxation of the perfect crystal, in VASP (1 atoms): 294 s on 16 vCPUs (AMD EPYC).", "r²SCAN relaxation of a fault, with single points of it and of the perfect crystal, in VASP (11 atoms): 1,839 s on 32 vCPUs (AMD EPYC).", "a search of a guest's sites and forms on the learned potential PET-MAD (132 atoms): 59 s on 16 vCPUs (AMD EPYC).", "r²SCAN runs of the wide cell without a guest, in VASP, 2 runs (132 atoms): 3,481 to 8,462 s each on 32 vCPUs (AMD EPYC, Intel Xeon).", "r²SCAN relaxation and single point of a guest at one site, in VASP, 5 runs (132 atoms): 4,010 to 6,352 s each on 32 vCPUs (AMD EPYC).", "PBEsol search for the perfect crystal's volume, in VASP (1 atoms): 49 s on 16 vCPUs (AMD EPYC).", "PBEsol single points on r²SCAN's structures, in VASP, 3 runs (132 atoms): 4,083 to 4,975 s each on 32 vCPUs (AMD EPYC).", "RPBE search for the perfect crystal's volume, in VASP (1 atoms): 65 s on 16 vCPUs (AMD EPYC).", "RPBE single points on r²SCAN's structures, in VASP, 3 runs (132 atoms): 3,980 to 6,606 s each on 32 vCPUs (AMD EPYC, Intel Xeon)."]}